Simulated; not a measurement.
{"formula": "MnCuAs", "space_group": "P4/nmm", "property": "phonon-limited electrical resistivity", "method": {"name": "Harmonic phonons and their coupling to each spin's electrons by linear response in PBEsol, without spin–orbit coupling, and then the Boltzmann equation with the spins held in the ground state's order, whose result our own script scales to the converged plasma energies", "program": "dft", "known_error": "It leaves out magnons and disorder of the spins, and in our tests it gave 0.24 to 0.79 times the measured resistivities of seven magnets that are ordered at 300 K, and Fe's current a polarisation of 21%, against 77% measured in a film (arXiv:2412.20531)."}, "notes": ["The mesh of phonons stands for a supercell 12 Å wide.", "The resistivity that is given without an axis is the inverse of the conductivity's mean over directions, any mean free path is a mean too, and each plasma energy a root mean square.", "Magnons and disorder of the spins are left out. They add to the resistivity and mix the two spins' currents, the more so the nearer the ordering temperature is, which isn't calculated here.", "A magnet's phonons are interpolated plainly, with no correction from the mesh for the Fermi surface, which can put λ a fifth or more off.", "These numbers are for spins that are held in order, which can itself make directions differ. If the real crystal orders only below 300 K, or not at all, then at 300 K its current isn't polarised, and any disordered moments may scatter more than the phonons do.", "It's in PBEsol since we don't run r²SCAN's linear response on magnets.", "The remaining notes are on the crystal's structure and ground state.", "r²SCAN can give a metal moments that are too large, or that the real one lacks, and can choose the wrong order.", "r²SCAN's large moments on Mn made several metals' volumes over 5% too large in our tests."], "caution": "Some of these results are doubtful; see the notes after them.", "values": {"resistivity_300K_microohm_cm": 32, "resistivity_by_axis_300K_microohm_cm": {"a": 31, "c": 35}, "current_weighted_mean_free_path_300K_nm": 9.2, "size_of_the_currents_spin_polarisation_percent": 0, "carriers_by_spin": {"each": {"plasma_energy_eV": 1.9, "states_at_fermi_level_per_eV_per_atom": 0.15, "electron_phonon_coupling_lambda": 0.24, "transport_electron_phonon_coupling": 0.24}}}, "measured": ["The measured Néel temperature is 507 K, from the magnetic susceptibility, on a polycrystal (Uhlířová et al., arXiv:1806.09459, 2018).", "Measured on MnCuAs (P4/nmm): resistivity 160 μΩ cm (film, in the basal plane, 300 K, dc transport)."], "structure": {"origin_choice": 2, "cell": {"a": 3.804, "c": 6.266}, "sites": [["Mn", "2c", 0.25, 0.25, 0.3395], ["Cu", "2a", 0.75, 0.25, 0], ["As", "2c", 0.25, 0.25, 0.7376]], "relaxed_in": "r²SCAN", "starting_structure": "a calculated one from the Materials Project"}, "ground_state": {"method": "r²SCAN", "program": "dft", "energy_above_hull_meV_per_atom": 54, "magnetic_order": "antiferromagnetic"}, "notes_on_the_results": {"notes": ["The values aren't for the structure given, but for the one to which it relaxes again in PBEsol, where its volume is 10.9% smaller and its cell's proportions change by 7%. The moments within its atoms' spheres are 27% below the ground state's.", "The two spins conduct alike along every direction, so the current isn't polarised.", "Any mean free path isn't scaled to the converged plasma energies, and its convergence wasn't checked. With an eighth of the points on the mesh for the Fermi surface, the resistivity differs by up to 3%. For any spin that carries much of the current, the full mesh's density of states is within 3% of the converged one. The phonons' own mesh wasn't refined. At q = (0, 0, 0.5), q = (0.5, 0, 0), q = (0.5, 0, 0.5) and q = (0.5, 0.5, 0) in the reciprocal axes of the cell that is given, where a distortion would double the primitive cell, the phonons are merely interpolated, so an instability there could be missed.", "In PBEsol the crystal relaxed again to an a axis 6% shorter than the ground state's. So a difference from a value for the structure given may be partly the structure's."]}, "run_times": {"this_property": ["PBEsol single point, 2 runs (6 atoms, spin-polarised): 11 s (100 k-points) and 37 s (1,152 k-points) on 4 vCPUs (Intel Xeon).", "PBEsol relaxation, 2 runs (6 atoms, spin-polarised): 26 s (486 k-points, 5 steps) and 31 s (392 k-points, 7 steps) on 4 vCPUs (Intel Xeon).", "PBEsol DFPT electron–phonon coupling with its ground state and Boltzmann resistivity (6 atoms, 486 k-points, 18-point q-mesh, 9,216-point fine k- and q-mesh, spin-polarised): 33 min on 60 vCPUs (Intel Xeon).", "Together these used 33 vCPU-hours."]}}